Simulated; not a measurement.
{"formula": "K4Mn3SnCl12", "space_group": "Im-3m", "property": "magnetic ordering temperature, exchange couplings and magnons", "method": {"name": "r²SCAN+U+rVV10 (U = 1.7 eV on Mn) fit to collinear orders' energies, with a classical Monte Carlo", "program": "The DFT code and UppASD 6.0.2", "known_error": "On oxides and fluorides with a U it was mostly too low, and came within a quarter of the measured ordering temperature for 7 of 9 in our first test but only 1 of 11 in a second, where it gave 0.1 to 2 times the measured one, and it was far too high for a ferromagnetic iodide."}, "notes": ["The couplings are from the energies of collinear orders, with the relaxed crystal held. 9 runs were made, in cells of up to 40 atoms. The k-meshes have 16 to 27 points.", "The magnons are from linear spin-wave theory without anisotropy.", "The Curie–Weiss temperature is much rougher than an ordering temperature, and can have the wrong sign where couplings compete.", "A coupling's neighbours are the number of such pairs that an atom of its first site has, on average.", "With the same couplings, quantum spins S would have mean-field and Curie–Weiss temperatures (S + 1)/S times as large as these classical ones.", "With a U the couplings and magnons may still be too strong. Classical spins order too low, which can hide that in the temperature.", "The values leave out spin–orbit coupling.", "The remaining notes are on the crystal's structure and ground state.", "In our tests on five chlorides and bromides, the gap in r²SCAN with a U was up to 1.5 eV too narrow.", "With spin–orbit coupling a gap in r²SCAN+U+rVV10 is usually too narrow, so it needn't be nearer the real one than the gap without.", "r²SCAN+U+rVV10 can choose the wrong magnetic order, or give one to a crystal that really has none."], "caution": "The crystal's structure or ground state is in some doubt; see the notes after the results.", "values": {"neel_temperature_K": 61, "mean_field_temperature_K": 95, "curie_weiss_temperature_K": -93, "model_keeps_the_order": true, "magnon_bandwidth_meV": 9.8, "fastest_magnon_speed_km_per_s": 4.4, "mean_spins_with_what_they_induce_μB": {"Mn": 5.0}, "chief_couplings": [{"pair": "Mn–Mn", "distance_Å": 5.13, "neighbours": 4, "spins": "opposed", "J_meV": -6.0}, {"pair": "Mn–Mn", "distance_Å": 7.25, "neighbours": 8, "spins": "parallel", "J_meV": 0.03}, {"pair": "Mn–Mn", "distance_Å": 8.88, "neighbours": 8, "spins": "opposed", "J_meV": -0.03}]}, "structure": {"cell": {"a": 10.25}, "sites": [["K", "8c", 0.25, 0.25, 0.25], ["Mn", "6b", 0, 0.5, 0.5], ["Sn", "2a", 0, 0, 0], ["Cl", "12d", 0.25, 0, 0.5], ["Cl", "12e", 0.2635, 0, 0]], "relaxed_in": "r²SCAN+U+rVV10 (U = 1.7 eV on Mn)", "starting_structure": "a calculated one from the Alexandria database"}, "ground_state": {"method": "r²SCAN+U+rVV10", "program": "dft", "energy_above_hull_meV_per_atom": 63, "magnetic_order": "antiferromagnetic"}, "notes_on_the_results": {"notes": ["They are fitted to E = −Σ J e·e over pairs of unit vectors, so a positive J favours parallel spins. There are 3 couplings, out to 8.9 Å, which take in those of longer bonds. The fit misses the energies by 0.02 meV per spin, where those energies span 24 meV per spin.", "All of one atom's couplings add up to: Mn +24.5 meV. In such a sum each counts as positive where it favours this order. In the model, parallel spins lie 24 meV per spin above this order, with the structure held.", "In the model this order is stable against every small turn, so no spiral, canting or other order lies lower.", "The remaining notes are on the crystal's structure and ground state.", "The ground state's band edges weren't searched for again with spin–orbit coupling, so its gap with that may be too wide."]}, "run_times": {"this_property": ["r²SCAN+U+rVV10 single point, 7 runs (40 atoms, spin-polarised): from 12 s (16 k-points) to 49 s (3×3×3 k-mesh) on 16 vCPUs, summing to 2.7 min.", "r²SCAN+U+rVV10 single point, 2 runs (20 atoms, 3×3×3 k-mesh, spin-polarised): 27 to 32 s each on 4 vCPUs (Intel Xeon).", "UppASD, classical Heisenberg Monte Carlo temperature scan with the model's ground state and spin waves (6 spins and 60 couplings per cell, supercells of some thousands of spins): 24 s on 16 vCPUs (AMD EPYC).", "Together these used 54 vCPU-minutes."]}}